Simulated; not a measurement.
{"material": "amorphous SiO₂/largely crystalline HfO₂ with an oxide layer of 75% Al and 25% Eu", "family": "dipole layers between amorphous silica and largely crystalline hafnia", "design": {"dopant": "Eu", "codopant": "Al", "share": 75}, "added_cations_1e14_per_cm2": {"Al": 5.44, "Eu": 1.81}, "method": "Learned potentials made this structure. NEP89 quenched the two films, and PET-MAD relaxed them, and then, with every mass set to 25 u, melted the middle of the stack at 5000 K, held it at 3200 K for 4.5 ps, cooled it to 1400 K in 9 ps and then to 100 K, and relaxed it. r²SCAN in VASP at 420 eV (PAW, Γ point, dipole correction) then relaxed it for up to 12 steps, towards 0.12 eV/Å. Atoms tagged 0 stayed where the potentials put them, and those tagged 2 moved as one body. A threshold shift is the vacuum step of a blank, which is the same stack with a layer of HfO₂, less this stack's. The learned potential is poor for open 4f shells, so it melted Y in place of Eu, and only the DFT relaxation tells the two apart. There Eu is trivalent, with its 4f electrons held in the core, so their levels are left out of the gap. Our DFT code has no PAW file of Eu, Gd or Yb with 4f in the core, so VASP calculated these cells. The undoped ones are our DFT code's.", "check_against_measurements": "This method missed its check: for six elements, differences between mean shifts were 0.32 V off, where 0.25 was allowed and predicting no change gives 0.44. That supports a large change's direction, and not its size. The other quantities are unchecked. Measured with Al alone, in other stacks: +40 mV for each 10¹⁴/cm² (Suarez-Segovia et al., IEEE Electron Device Letters), and +0.12 V for 0.56 nm of its oxide (Zheng et al., IEEE Transactions on Electron Devices, 2022). No measured shift was compared for Eu.", "limits": "There is no silicon channel, gate metal or fixed charge, and the layer was put at the interface by hand. The potentials have no explicit long-range electrostatics. PET-MAD's energies favour large dipoles more than r²SCAN's do, so it probably exaggerates differences between layers. The slab's free faces can set its gap. The melt's height is fixed by an assumed volume for each oxide, which the added thickness mostly repeats.", "note": "This is one small glass. Its step scatters from glass to glass by 0.6 to 1.2 V, depending on the layer, so only the mean of many is a prediction. A state's shares are of its weight inside VASP's PAW spheres, and another division would give other shares.", "zero_of_the_shifts": "The blank only adds HfO₂ to HfO₂, which should shift nothing, yet its vacuum step lies 0.26 ± 0.05 V from that of the stack with no layer, for an unknown cause. So the zero of these shifts is unsure by about that much, and those from the blank were mostly more negative than the measured ones.", "threshold_shift_of_all_cells_V": {"mean": 0.061, "standard_error": 0.088, "cells": 125, "mean_from_the_stack_with_no_layer": 0.329}, "r2SCAN": {"vacuum_step_hafnia_less_silica_eV": -1.339, "slab_gap_eV": 4.283, "highest_filled_state_shares": {"O": 0.94, "Si": 0.0, "Hf": 0.05, "Al": 0.0, "Eu": 0.01}, "lowest_empty_state_shares": {"O": 0.15, "Si": 0.0, "Hf": 0.85, "Al": 0.0, "Eu": 0.0}, "threshold_shift_V": -0.246, "largest_force_left_eV_per_angstrom": 1.341, "dopants": {"Al": {"effective_coordination_number": 4.17, "oxygen_bond_angstrom": 1.793, "share_of_its_oxygens_on_Si": 0.48, "share_of_its_oxygens_on_Hf": 0.52}, "Eu": {"effective_coordination_number": 5.14, "oxygen_bond_angstrom": 2.318, "share_of_its_oxygens_on_Si": 0.3, "share_of_its_oxygens_on_Hf": 0.5}}, "Si_O_Si_bridges": 42, "oxygens_on_one_Si": 12, "O_O_bonds": 0}, "structure_from_the_learned_potentials": {"cell_angstrom": [10.5, 10.5, 29.0], "elements": "O O Si O O O O Si O O O Si O O O Si O Si Si O O O O O O O Si O Si Si O O O Si O O Si O Si O Si O O O O Si O O Si O Si O O O O Si O O Si O O Si Si O O Si Si O Si Si O O O Hf O Hf O Hf Hf Hf Hf Hf O O O O O Hf O O O O O O O Hf O Hf O Hf O Hf O O Hf O Hf O Hf O O O Hf O O O O Hf O O O O O Hf O Hf Hf O O O Hf O Hf O O O O Hf O Hf O O O O Al O Al O O Al O O Al O O O Al O Eu O Al O Eu O", "tags": "01110110011110011111010011011001010100000110011000001100011110110000110111122212122222121112121122212221112212111122212212121121121111112222212111111111111111111111", "positions_angstrom": [[8.967, 6.445, 8.411], [10.163, 0.134, 13.005], [2.462, 3.044, 11.861], [5.213, 6.555, 10.073], [9.405, 0.626, 8.297], [1.303, 4.881, 14.574], [9.451, 5.062, 10.595], [9.169, 3.607, 6.542], [5.308, 5.463, 5.584], [7.705, 1.426, 13.311], [6.011, 7.227, 12.502], [6.482, 6.546, 11.151], [5.035, 5.333, 14.12], [7.286, 8.563, 8.175], [1.901, 3.538, 7.824], [0.858, 0.608, 12.074], [8.322, 0.274, 10.798], [2.042, 4.383, 9.194], [9.549, 10.449, 9.771], [2.903, 9.355, 9.921], [4.008, 9.13, 7.664], [3.628, 4.718, 9.342], [6.119, 5.39, 8.016], [0.86, 5.498, 9.085], [4.658, 10.228, 11.628], [8.467, 9.332, 14.53], [3.455, 10.267, 8.66], [8.542, 2.806, 11.231], [3.282, 9.284, 11.481], [6.698, 5.622, 6.464], [3.082, 10.198, 5.502], [0.41, 0.455, 10.517], [2.336, 0.606, 7.836], [10.011, 9.673, 14.317], [7.866, 4.524, 6.117], [1.332, 2.079, 12.546], [9.377, 0.523, 6.67], [7.292, 7.122, 6.109], [1.704, 3.716, 6.222], [3.676, 7.601, 5.368], [1.979, 0.696, 6.241], [2.198, 10.182, 12.329], [7.059, 5.043, 11.505], [3.804, 6.419, 7.548], [4.608, 0.813, 9.182], [6.914, 1.579, 14.735], [6.22, 1.743, 11.145], [8.884, 2.026, 6.218], [8.414, 7.812, 9.086], [9.402, 3.874, 8.127], [4.685, 5.792, 8.739], [0.396, 0.261, 6.093], [1.702, 3.589, 10.546], [3.081, 4.069, 12.884], [2.661, 4.949, 5.659], [9.754, 5.168, 9.032], [0.123, 4.007, 5.86], [7.553, 1.917, 16.173], [7.733, 1.511, 11.681], [4.039, 4.048, 15.922], [7.671, 7.412, 10.462], [7.172, 8.71, 6.541], [8.533, 4.358, 11.712], [3.638, 2.063, 11.313], [8.358, 9.813, 6.172], [4.127, 9.036, 6.047], [3.829, 6.07, 5.966], [2.122, 2.226, 5.665], [5.578, 4.265, 15.21], [4.812, 1.145, 10.768], [5.762, 9.239, 5.875], [9.601, 8.85, 9.47], [7.291, 7.6, 16.238], [7.463, 3.029, 17.821], [3.993, 1.422, 18.72], [3.75, 9.407, 22.097], [0.248, 5.526, 23.577], [1.997, 1.571, 23.2], [0.978, 6.87, 15.041], [7.246, 4.163, 22.107], [5.632, 5.355, 19.429], [1.998, 6.823, 23.205], [8.988, 5.573, 21.625], [7.25, 7.971, 23.632], [8.986, 0.323, 21.614], [0.248, 7.969, 23.627], [1.62, 9.99, 17.899], [0.248, 4.16, 22.102], [7.185, 9.551, 19.974], [2.046, 2.084, 16.676], [5.54, 9.402, 17.851], [5.501, 8.293, 21.816], [5.45, 6.732, 18.011], [1.997, 5.572, 21.621], [0.156, 4.442, 19.898], [0.133, 8.473, 18.274], [7.245, 2.718, 23.629], [7.247, 9.409, 22.097], [8.994, 3.047, 21.813], [9.038, 5.694, 19.512], [8.997, 8.293, 21.813], [0.247, 9.408, 22.098], [7.242, 0.276, 23.571], [7.357, 4.26, 19.892], [7.115, 8.101, 18.269], [8.981, 7.01, 17.875], [8.994, 1.572, 23.199], [5.496, 3.046, 21.815], [2.147, 0.504, 19.534], [5.499, 5.575, 21.623], [3.715, 9.734, 20.04], [0.34, 8.316, 13.936], [0.312, 3.224, 17.68], [0.21, 9.927, 19.944], [3.749, 0.273, 23.57], [1.999, 3.044, 21.81], [0.248, 2.716, 23.622], [8.786, 0.409, 19.481], [5.495, 0.324, 21.611], [3.748, 7.968, 23.627], [7.25, 6.772, 19.772], [1.998, 8.293, 21.813], [9.634, 5.914, 15.358], [5.499, 6.822, 23.21], [5.502, 3.708, 18.119], [3.412, 3.193, 17.864], [5.496, 1.569, 23.2], [1.216, 7.625, 16.806], [2.883, 7.262, 18.867], [0.24, 0.276, 23.57], [5.422, 0.172, 19.404], [9.366, 2.041, 18.494], [1.921, 5.748, 19.512], [8.874, 9.518, 18.056], [0.232, 7.031, 19.668], [1.658, 2.341, 19.107], [7.245, 5.526, 23.587], [8.997, 6.824, 23.209], [3.745, 2.716, 23.629], [3.748, 4.16, 22.104], [1.995, 0.321, 21.617], [8.878, 4.562, 17.743], [3.748, 5.526, 23.579], [6.155, 0.123, 14.896], [4.663, 7.048, 13.626], [5.831, 2.797, 14.51], [10.114, 4.311, 14.617], [1.883, 4.633, 17.781], [6.903, 4.735, 16.056], [1.707, 0.37, 16.327], [3.559, 8.124, 12.542], [6.992, 1.465, 19.088], [8.258, 6.017, 16.427], [10.134, 3.135, 15.866], [9.153, 4.383, 13.18], [3.7, 4.53, 19.831], [6.904, 8.89, 15.082], [3.066, 6.681, 14.768], [4.201, 10.084, 14.036], [3.083, 9.947, 15.745], [3.101, 4.836, 14.463], [5.215, 8.309, 14.778], [3.75, 8.063, 17.081], [0.222, 10.4, 15.571]]}, "structure_after_r2SCAN": {"cell_angstrom": [10.5, 10.5, 29.0], "elements": "O O Si O O O O Si O O O Si O O O Si O Si Si O O O O O O O Si O Si Si O O O Si O O Si O Si O Si O O O O Si O O Si O Si O O O O Si O O Si O O Si Si O O Si Si O Si Si O O O Hf O Hf O Hf Hf Hf Hf Hf O O O O O Hf O O O O O O O Hf O Hf O Hf O Hf O O Hf O Hf O Hf O O O Hf O O O O Hf O O O O O Hf O Hf Hf O O O Hf O Hf O O O O Hf O Hf O O O O Al O Al O O Al O O Al O O O Al O Eu O Al O Eu O", "tags": "01110110011110011111010011011001010100000110011000001100011110110000110111122212122222121112121122212221112212111122212212121121121111112222212111111111111111111111", "positions_angstrom": [[8.967, 6.445, 8.411], [10.0, 0.326, 13.033], [2.354, 3.007, 11.799], [5.188, 6.694, 9.985], [9.405, 0.626, 8.297], [0.723, 5.074, 14.297], [9.388, 5.044, 10.582], [9.169, 3.607, 6.542], [5.308, 5.463, 5.584], [7.567, 1.724, 13.324], [6.057, 7.338, 12.444], [6.437, 6.634, 11.063], [4.433, 5.675, 13.857], [7.286, 8.563, 8.175], [1.901, 3.538, 7.824], [0.756, 0.498, 12.075], [8.299, 0.271, 10.827], [2.032, 4.369, 9.192], [9.502, 10.456, 9.765], [2.757, 9.437, 9.854], [4.008, 9.13, 7.664], [3.61, 4.741, 9.389], [6.119, 5.39, 8.016], [0.86, 5.498, 9.085], [4.371, 10.154, 11.692], [7.836, 9.612, 13.951], [3.455, 10.267, 8.66], [8.316, 2.817, 11.033], [3.071, 9.118, 11.405], [6.698, 5.622, 6.464], [3.082, 10.198, 5.502], [0.351, 0.471, 10.525], [2.336, 0.606, 7.836], [9.418, 9.748, 14.136], [7.866, 4.524, 6.117], [1.443, 1.878, 12.583], [9.377, 0.523, 6.67], [7.292, 7.122, 6.109], [1.704, 3.716, 6.222], [3.676, 7.601, 5.368], [1.979, 0.696, 6.241], [1.948, 9.89, 12.342], [6.862, 5.061, 11.273], [3.804, 6.419, 7.548], [4.608, 0.813, 9.182], [6.494, 1.906, 14.556], [6.118, 1.502, 11.241], [8.884, 2.026, 6.218], [8.414, 7.812, 9.086], [9.402, 3.874, 8.127], [4.685, 5.792, 8.739], [0.396, 0.261, 6.093], [1.627, 3.446, 10.448], [2.707, 4.136, 12.793], [2.661, 4.949, 5.659], [9.754, 5.168, 9.032], [0.123, 4.007, 5.86], [6.886, 2.325, 16.056], [7.661, 1.514, 11.691], [3.456, 4.246, 15.54], [7.694, 7.439, 10.466], [7.172, 8.71, 6.541], [8.308, 4.354, 11.558], [3.633, 2.077, 11.398], [8.358, 9.813, 6.172], [4.127, 9.036, 6.047], [3.829, 6.07, 5.966], [2.122, 2.226, 5.665], [4.977, 4.518, 14.866], [4.698, 1.033, 10.806], [5.762, 9.239, 5.875], [9.593, 8.858, 9.467], [6.662, 7.936, 15.744], [6.502, 3.453, 17.691], [3.093, 1.75, 18.604], [2.819, 9.732, 21.741], [-0.683, 5.851, 23.221], [1.066, 1.896, 22.844], [0.346, 6.983, 14.981], [6.314, 4.488, 21.751], [4.55, 5.824, 19.033], [1.067, 7.148, 22.849], [8.057, 5.899, 21.269], [6.319, 8.296, 23.276], [8.055, 0.648, 21.258], [-0.683, 8.294, 23.271], [0.986, 10.124, 17.624], [-0.684, 4.485, 21.746], [6.292, 9.872, 19.638], [2.076, 1.941, 15.941], [4.692, 9.722, 17.492], [4.57, 8.618, 21.46], [4.913, 6.965, 17.391], [1.066, 5.898, 21.265], [-0.73, 4.809, 19.582], [-0.73, 8.844, 17.887], [6.314, 3.043, 23.273], [6.316, 9.734, 21.741], [8.063, 3.372, 21.457], [8.112, 6.159, 19.232], [8.066, 8.618, 21.457], [-0.685, 9.733, 21.742], [6.311, 0.601, 23.215], [6.369, 4.691, 19.569], [6.287, 8.446, 17.82], [8.169, 7.386, 17.553], [8.062, 1.898, 22.843], [4.565, 3.372, 21.459], [1.301, 0.754, 19.221], [4.568, 5.9, 21.267], [2.807, 9.962, 19.698], [-0.348, 8.34, 13.802], [-0.73, 3.7, 17.708], [-0.692, 10.252, 19.545], [2.818, 0.598, 23.214], [1.068, 3.369, 21.454], [-0.683, 3.042, 23.266], [7.837, 0.724, 19.146], [4.564, 0.649, 21.255], [2.817, 8.293, 23.271], [6.347, 7.193, 19.414], [1.067, 8.619, 21.457], [9.022, 6.003, 15.273], [4.568, 7.147, 22.854], [4.552, 4.078, 17.844], [2.583, 3.316, 17.35], [4.564, 1.894, 22.844], [0.554, 7.684, 16.806], [2.818, 7.084, 18.75], [-0.692, 0.601, 23.214], [4.517, 0.429, 19.087], [8.351, 2.504, 18.458], [1.184, 6.037, 19.152], [7.987, 9.898, 17.678], [-0.506, 7.401, 19.289], [0.701, 2.466, 18.396], [6.313, 5.852, 23.231], [8.065, 7.149, 22.853], [2.813, 3.041, 23.273], [2.817, 4.485, 21.748], [1.064, 0.646, 21.261], [7.983, 4.951, 17.55], [2.816, 5.851, 23.223], [5.68, 0.473, 14.625], [4.489, 7.309, 13.198], [5.386, 3.076, 14.129], [9.594, 4.432, 14.545], [1.118, 4.815, 17.468], [6.229, 5.019, 15.764], [1.103, 0.398, 15.997], [3.258, 7.631, 11.931], [6.022, 1.756, 18.749], [7.497, 6.319, 16.11], [9.666, 3.3, 15.841], [8.703, 4.362, 13.094], [2.766, 4.709, 19.65], [6.285, 9.199, 14.578], [2.367, 6.856, 14.867], [3.527, 10.878, 13.959], [2.351, 9.917, 15.331], [2.519, 5.153, 14.219], [4.582, 8.741, 14.223], [3.036, 8.156, 16.669], [-0.538, 10.3, 15.59]]}, "run_times": ["melt and quench of 2 cells with the learned potential PET-MAD, 64 runs (164 atoms): 3,118 to 6,490 s each on 4 vCPUs (AMD EPYC).", "r²SCAN relaxation in VASP, 128 runs (164 atoms): 824 to 10,440 s each on 16 vCPUs (AMD EPYC, Intel Xeon).", "HSE06 single point in VASP, 4 runs (164 atoms): 1,146 to 2,116 s each on 16 vCPUs (AMD EPYC)."]}